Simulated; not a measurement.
{"formula": "Nd4S3Br6", "space_group": "C2/c", "property": "large polarons", "method": {"name": "r²SCAN+rVV10, by Fröhlich's model and Feynman's solution of it, from the band masses, the Born charges and the vibrations at Γ, with the response to a field in r²SCAN", "program": "our DFT code", "known_error": "In our tests on six simple semiconductors and halides, the electrons' coupling lay within 20% of the value that follows from measurements in five (listed by Devreese, arXiv:cond-mat/0004497) and was half of it in CuCl (whose measured phonon we took from memory), and holes, edges of d or f bands and compounds of Pb, Bi or Po weren't tested; none of those tests used our PAW files with 4f in the core."}, "notes": ["Spin–orbit coupling is left out. Where an edge is made of the levels of Br, other than s levels, it can change that carrier's mass severalfold, and the other values change with the mass.", "With 4f held in the core, the band edges are those of the other electrons, and the real crystal may have a 4f level between them.", "Masses are in electron masses, at the polar phonons' energy from each band edge, and α is the Fröhlich coupling. The model leaves out short-range forces, which can trap a carrier whatever its α.", "Here k is in the reciprocal vectors of the cell that is given.", "The remaining notes are on the crystal's structure and ground state.", "Nd is calculated as trivalent, with its 4f electrons held in the core, so their moment and levels are left out. Its PAW file is pslibrary's, regenerated with an added f projector that was set by agreement with VASP.", "The gap in r²SCAN+rVV10 is usually too narrow, but the 4f levels that are left out, above all Pr's and Tb's, can really lie inside a wide gap, and make the real one narrower still."], "caution": "Some of these results are doubtful; see the notes after them.", "values": {"electron_frohlich_coupling": null, "electron_polaron_binding_meV": null, "electron_polaron_mass_m_e": null, "hole_frohlich_coupling": null, "hole_polaron_binding_meV": null, "hole_polaron_mass_m_e": null, "mean_longitudinal_polar_phonon_meV": null}, "structure": {"cell": {"a": 29.376, "b": 6.849, "c": 7.172, "beta": 94.68}, "sites": [["Nd", "8f", 0.057, 0.1917, 0.4836], ["Nd", "8f", 0.1714, 0.1939, 0.0946], ["S", "4e", 0, 0.9452, 0.25], ["S", "8f", 0.1166, 0.0545, 0.7901], ["Br", "8f", 0.0517, 0.3908, 0.1081], ["Br", "8f", 0.156, 0.4045, 0.4469], ["Br", "8f", 0.2355, 0.0855, 0.8118]], "relaxed_in": "r²SCAN+rVV10", "starting_structure": "a measured one from the Crystallography Open Database"}, "ground_state": {"method": "r²SCAN+rVV10", "program": "our DFT code", "energy_above_hull_meV_per_atom": 1, "magnetic_order_without_4f_moments": "none"}, "notes_on_the_results": {"notes": ["A polar vibration is so soft that the coupling depends on small errors in the forces. The lowest polar one lies at 22 cm⁻¹, and its kinetic energy is 77% Br and 22% Nd. Adding (2.5 meV)² to the square of each vibration's energy changes the coupling by more than our limit of 8%.", "ε∞ is 5.00 and ε₀ is 17.0, and 1/ε∞ − 1/ε₀, as a mean over directions, is 0.136. The longitudinal polar modes that screen most lie between 4 and 37 meV. One mean stands for them only roughly. Of all this, only ε∞ counts as a value.", "Electrons, at the zone-boundary point k = (0.5, 0.5, 0): the conductivity mass is 1.8, and α uses ⟨√m⟩² = 3.4. Summed over the polar modes, α is 8.16, and with a mean phonon of 17 meV the length √(ħ/2mω) is 8.2 Å. The polaron is bound by 168 meV, and its mass is 130. With the band's anisotropy, the coupling is taken to add to the polaron's mass as α = 9.19 would in a round band. By direction and band, the masses run from about 1.1 to 58 or more, so one mass stands for them only roughly. The polaron's binding and mass are unsure, since so strongly coupled a carrier may well trap itself and hop, which a large polaron's model doesn't describe. None of these numbers for the electrons counts as a value, since they rest on that soft vibration.", "Holes, at a point near k = (0.08, 0.42, 0): the conductivity mass is 3.8, and α uses ⟨√m⟩² = 4.1. Summed over the polar modes, α is 8.19, and with a mean phonon of 18 meV the length √(ħ/2mω) is 7.2 Å. The polaron is bound by 182 meV, and its mass is 220. The polaron's binding and mass are unsure, since so strongly coupled a carrier may well trap itself and hop, which a large polaron's model doesn't describe. None of these numbers for the holes counts as a value, since they rest on that soft vibration."]}, "run_times": {"this_property": ["Our DFT code, r²SCAN+rVV10 finite-difference Γ-point phonons with their ground state (26 atoms, 20 k-points): 29 min on 16 vCPUs (Intel Xeon).", "Our DFT code, r²SCAN DFPT permittivity and Born charges with their ground state (26 atoms, 20 k-points, 96-point k-mesh for the field's response in a reduced basis): 7.2 min on 16 vCPUs (AMD EPYC).", "Our DFT code, r²SCAN+rVV10 single point with band energies, 5 runs (26 atoms, 20 k-points): from 5 s (bands at 1 k-point) to 90 s (bands at 393 k-points) on 16 vCPUs, summing to 2.9 min.", "Together these used 11 vCPU-hours."]}}